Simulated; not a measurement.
{"material": "amorphous Ti₀.₆Ba₀.₄O₁.₆ on GaN", "family": "amorphous insulators on GaN and silicon carbide", "design": {"channel": "GaN", "host": "Ti", "guest": "Ba", "share": 0.4, "nitrogen": 0}, "what": "one periodic stack of amorphous Ti₀.₆Ba₀.₄O₁.₆ and GaN(0001), with two interfaces", "formula": "Ba16Ga120Ti24H18N120O73", "method": "Quenched from the melt with the learned potential PET-MAD, and partly relaxed in r²SCAN with the channel's inner planes held. The barriers use this stack's line-up, HSE06 edges for the channel, and dielectric-dependent PBE0 edges for the vibrating glass. The channel is two mirrored halves, whose backs are capped with hydrogen and face each other across a gap.", "check_against_measurements": {"summary": "Barriers for holes were compared with 18 photoemission values from three groups, mostly of simple oxides on GaN. A change of insulator within one group's values was 0.63 eV off, against 1.03 eV for predicting no change, but among the metal oxides alone it was hardly better than predicting no change. Barriers for electrons failed the same check (1.6 eV off, no better than no change), and oxynitrides, the interface's own dipole and the other properties are unchecked.", "properties": {"barrier for holes": {"bar": "missed, with an error in a change of 0.63 eV, where 0.5 was allowed and predicting no change gives 1.03", "least_change_taken_as_resolved": "0.65 eV"}}, "failed": {"barrier for electrons": "an error in a change of 1.63 eV, against a bar of 0.50 and 1.60 for predicting no change"}}, "known_limit": "Against 12 measured cases on GaN and SiC, ten of this method's conduction edges were within about 0.8 eV, as often high as low. MgO's was about 3 eV too low, and that of an oxide of Al and Ti 1.5 eV too high. So a change in the barrier for electrons between insulators was no better than predicting none.", "caveats": ["By our own rule, a cell is partly crystallised if its cations' strongest Bragg peak is over half a perfect crystal's. Glassy ones have 0.15 to 0.4 of it, and some lie between.", "The hybrid's gaps of these glasses can miss those of real films by about 2 eV either way. Silica's is 9.9 eV against a measured 8.9 (Afanas'ev and Stesmans, 2000), and MgO's barriers on GaN are 2.3 eV for holes and 0.1 for electrons, against a measured 1.2 and 2.8 (Supardan and colleagues, 2019)."], "against_photoemission": "This very pair wasn't compared. In the check's TiO₂ on GaN, the insulator's conduction edge over the channel's valence edge is 0.53 eV above one group's measured value, and the barrier for holes is 0.34 eV above one group's measured value. This design may miss by another amount.", "quench_ps": 13.8, "partly_crystallised": false, "strongest_bragg_peak_of_the_cations": 0.169, "barriers_ev": {"electrons": 1.51, "holes": 1.05}, "r2scan_gap_at_one_k_point_ev": 2.373, "largest_force_left_ev_angstrom": 0.172, "structure_from_learned_potential": {"lattice_angstrom": [[9.567, 5.524, 0.0], [-9.567, 5.524, 0.0], [0.0, 0.0, 47.565]], "sites_fractional": [["Ga", 0.0198, 0.5066, 0.5891], ["Ga", 0.1681, 0.8409, 0.5907], ["Ga", 0.9963, 0.023, 0.5872], ["Ga", 0.155, 0.3399, 0.5915], ["Ga", 0.3134, 0.6468, 0.5887], ["Ga", 0.3398, 0.174, 0.5911], ["Ga", 0.4994, 0.4983, 0.5893], ["Ga", 0.6624, 0.8285, 0.5904], ["Ga", 0.4986, 0.9995, 0.5909], ["Ga", 0.6738, 0.3352, 0.5918], ["Ga", 0.8371, 0.6702, 0.5907], ["Ga", 0.8462, 0.1635, 0.5866], ["N", 0.168, 0.6783, 0.5744], ["N", 0.3363, 0.0061, 0.5768], ["N", 0.1752, 0.1784, 0.5772], ["N", 0.3337, 0.4939, 0.5754], ["N", 0.49, 0.8244, 0.5794], ["N", 0.5085, 0.3367, 0.5767], ["N", 0.6674, 0.6651, 0.5766], ["N", 0.8193, 0.9888, 0.5733], ["N", 0.6725, 0.1645, 0.5779], ["N", 0.844, 0.504, 0.579], ["N", 0.9992, 0.8465, 0.5783], ["N", 0.9961, 0.3355, 0.5737], ["Ga", 0.1668, 0.6684, 0.5344], ["Ga", 0.3335, 0.0007, 0.5358], ["Ga", 0.1694, 0.1694, 0.5357], ["Ga", 0.3334, 0.4987, 0.535], ["Ga", 0.4987, 0.8322, 0.5363], ["Ga", 0.501, 0.3337, 0.5357], ["Ga", 0.6668, 0.6666, 0.5356], ["Ga", 0.8312, 0.9979, 0.5335], ["Ga", 0.6672, 0.1666, 0.536], ["Ga", 0.8348, 0.5002, 0.5364], ["Ga", 1.0, 0.8348, 0.5362], ["Ga", 0.0003, 0.3341, 0.5338], ["N", 0.0, 0.5, 0.5218], ["N", 0.1667, 0.8333, 0.5218], ["N", 0.0, 0.0, 0.5218], ["N", 0.1667, 0.3333, 0.5218], ["N", 0.3333, 0.6667, 0.5218], ["N", 0.3333, 0.1667, 0.5218], ["N", 0.5, 0.5, 0.5218], ["N", 0.6667, 0.8333, 0.5218], ["N", 0.5, 0.0, 0.5218], ["N", 0.6667, 0.3333, 0.5218], ["N", 0.8333, 0.6667, 0.5218], ["N", 0.8333, 0.1667, 0.5218], ["Ga", 0.0, 0.5, 0.4807], ["Ga", 0.1667, 0.8333, 0.4807], ["Ga", 0.0, 0.0, 0.4807], ["Ga", 0.1667, 0.3333, 0.4807], ["Ga", 0.3333, 0.6667, 0.4807], ["Ga", 0.3333, 0.1667, 0.4807], ["Ga", 0.5, 0.5, 0.4807], ["Ga", 0.6667, 0.8333, 0.4807], ["Ga", 0.5, 0.0, 0.4807], ["Ga", 0.6667, 0.3333, 0.4807], ["Ga", 0.8333, 0.6667, 0.4807], ["Ga", 0.8333, 0.1667, 0.4807], ["N", 0.1667, 0.6667, 0.4672], ["N", 0.3333, 1.0, 0.4672], ["N", 0.1667, 0.1667, 0.4672], ["N", 0.3333, 0.5, 0.4672], ["N", 0.5, 0.8333, 0.4672], ["N", 0.5, 0.3333, 0.4672], ["N", 0.6667, 0.6667, 0.4672], ["N", 0.8333, 1.0, 0.4672], ["N", 0.6667, 0.1667, 0.4672], ["N", 0.8333, 0.5, 0.4672], ["N", 0.0, 0.8333, 0.4672], ["N", 1.0, 0.3333, 0.4672], ["Ga", 0.1667, 0.6667, 0.4261], ["Ga", 0.3333, 1.0, 0.4261], ["Ga", 0.1667, 0.1667, 0.4261], ["Ga", 0.3333, 0.5, 0.4261], ["Ga", 0.5, 0.8333, 0.4261], ["Ga", 0.5, 0.3333, 0.4261], ["Ga", 0.6667, 0.6667, 0.4261], ["Ga", 0.8333, 1.0, 0.4261], ["Ga", 0.6667, 0.1667, 0.4261], ["Ga", 0.8333, 0.5, 0.4261], ["Ga", 0.0, 0.8333, 0.4261], ["Ga", 1.0, 0.3333, 0.4261], ["N", 0.0, 0.5, 0.4126], ["N", 0.1667, 0.8333, 0.4126], ["N", 0.0, 0.0, 0.4126], ["N", 0.1667, 0.3333, 0.4126], ["N", 0.3333, 0.6667, 0.4126], ["N", 0.3333, 0.1667, 0.4126], ["N", 0.5, 0.5, 0.4126], ["N", 0.6667, 0.8333, 0.4126], ["N", 0.5, 0.0, 0.4126], ["N", 0.6667, 0.3333, 0.4126], ["N", 0.8333, 0.6667, 0.4126], ["N", 0.8333, 0.1667, 0.4126], ["Ga", 0.0, 0.5, 0.3715], ["Ga", 0.1667, 0.8333, 0.3715], ["Ga", 0.0, 0.0, 0.3715], ["Ga", 0.1667, 0.3333, 0.3715], ["Ga", 0.3333, 0.6667, 0.3715], ["Ga", 0.3333, 0.1667, 0.3715], ["Ga", 0.5, 0.5, 0.3715], ["Ga", 0.6667, 0.8333, 0.3715], ["Ga", 0.5, 0.0, 0.3715], ["Ga", 0.6667, 0.3333, 0.3715], ["Ga", 0.8333, 0.6667, 0.3715], ["Ga", 0.8333, 0.1667, 0.3715], ["N", 0.1667, 0.6667, 0.358], ["N", 0.3333, 1.0, 0.358], ["N", 0.1667, 0.1667, 0.358], ["N", 0.3333, 0.5, 0.358], ["N", 0.5, 0.8333, 0.358], ["N", 0.5, 0.3333, 0.358], ["N", 0.6667, 0.6667, 0.358], ["N", 0.8333, 1.0, 0.358], ["N", 0.6667, 0.1667, 0.358], ["N", 0.8333, 0.5, 0.358], ["N", 0.0, 0.8333, 0.358], ["N", 1.0, 0.3333, 0.358], ["H", 0.3333, 1.0, 0.3366], ["H", 0.1667, 0.1667, 0.3366], ["H", 0.3333, 0.5, 0.3366], ["H", 0.5, 0.8333, 0.3366], ["H", 0.6667, 0.6667, 0.3366], ["H", 0.6667, 0.1667, 0.3366], ["H", 0.8333, 0.5, 0.3366], ["H", 0.0, 0.8333, 0.3366], ["H", 1.0, 0.3333, 0.3366], ["Ga", 0.9927, 0.4875, 0.9965], ["Ga", 0.1668, 0.8321, 0.9979], ["Ga", 0.0045, 0.0003, 0.9995], ["Ga", 0.1683, 0.3318, 0.0012], ["Ga", 0.3325, 0.6698, 0.0003], ["Ga", 0.3485, 0.1607, 0.0011], ["Ga", 0.5025, 0.5021, 0.0009], ["Ga", 0.6701, 0.8348, 0.9984], ["Ga", 0.4996, 0.0202, 0.999], ["Ga", 0.6629, 0.332, 0.0088], ["Ga", 0.8351, 0.6654, 0.0009], ["Ga", 0.819, 0.1563, 0.9986], ["N", 0.1594, 0.6588, 0.0118], ["N", 0.3274, 0.99, 0.016], ["N", 0.1764, 0.1657, 0.0118], ["N", 0.3348, 0.5024, 0.014], ["N", 0.5032, 0.8437, 0.0103], ["N", 0.4987, 0.3372, 0.0154], ["N", 0.6673, 0.6674, 0.0136], ["N", 0.8356, 0.9992, 0.013], ["N", 0.6664, 0.1685, 0.0162], ["N", 0.8333, 0.4987, 0.014], ["N", 0.0011, 0.8327, 0.0135], ["N", 0.9947, 0.3227, 0.0123], ["Ga", 0.1653, 0.6659, 0.0534], ["Ga", 0.3323, 0.9978, 0.0555], ["Ga", 0.1677, 0.1659, 0.054], ["Ga", 0.3335, 0.5006, 0.0548], ["Ga", 0.5009, 0.8354, 0.0533], ["Ga", 0.4979, 0.3339, 0.0563], ["Ga", 0.6671, 0.6673, 0.0545], ["Ga", 0.8338, 0.9999, 0.054], ["Ga", 0.6668, 0.1646, 0.0564], ["Ga", 0.836, 0.5021, 0.0553], ["Ga", 0.0015, 0.8341, 0.0542], ["Ga", 0.9986, 0.332, 0.0536], ["N", 0.0, 0.5, 0.0681], ["N", 0.1667, 0.8333, 0.0681], ["N", 0.0, 0.0, 0.0681], ["N", 0.1667, 0.3333, 0.0681], ["N", 0.3333, 0.6667, 0.0681], ["N", 0.3333, 0.1667, 0.0681], ["N", 0.5, 0.5, 0.0681], ["N", 0.6667, 0.8333, 0.0681], ["N", 0.5, 0.0, 0.0681], ["N", 0.6667, 0.3333, 0.0681], ["N", 0.8333, 0.6667, 0.0681], ["N", 0.8333, 0.1667, 0.0681], ["Ga", 0.0, 0.5, 0.1092], ["Ga", 0.1667, 0.8333, 0.1092], ["Ga", 0.0, 0.0, 0.1092], ["Ga", 0.1667, 0.3333, 0.1092], ["Ga", 0.3333, 0.6667, 0.1092], ["Ga", 0.3333, 0.1667, 0.1092], ["Ga", 0.5, 0.5, 0.1092], ["Ga", 0.6667, 0.8333, 0.1092], ["Ga", 0.5, 0.0, 0.1092], ["Ga", 0.6667, 0.3333, 0.1092], ["Ga", 0.8333, 0.6667, 0.1092], ["Ga", 0.8333, 0.1667, 0.1092], ["N", 0.1667, 0.6667, 0.1227], ["N", 0.3333, 1.0, 0.1227], ["N", 0.1667, 0.1667, 0.1227], ["N", 0.3333, 0.5, 0.1227], ["N", 0.5, 0.8333, 0.1227], ["N", 0.5, 0.3333, 0.1227], ["N", 0.6667, 0.6667, 0.1227], ["N", 0.8333, 1.0, 0.1227], ["N", 0.6667, 0.1667, 0.1227], ["N", 0.8333, 0.5, 0.1227], ["N", 0.0, 0.8333, 0.1227], ["N", 1.0, 0.3333, 0.1227], ["Ga", 0.1667, 0.6667, 0.1638], ["Ga", 0.3333, 1.0, 0.1638], ["Ga", 0.1667, 0.1667, 0.1638], ["Ga", 0.3333, 0.5, 0.1638], ["Ga", 0.5, 0.8333, 0.1638], ["Ga", 0.5, 0.3333, 0.1638], ["Ga", 0.6667, 0.6667, 0.1638], ["Ga", 0.8333, 1.0, 0.1638], ["Ga", 0.6667, 0.1667, 0.1638], ["Ga", 0.8333, 0.5, 0.1638], ["Ga", 0.0, 0.8333, 0.1638], ["Ga", 1.0, 0.3333, 0.1638], ["N", 0.0, 0.5, 0.1773], ["N", 0.1667, 0.8333, 0.1773], ["N", 0.0, 0.0, 0.1773], ["N", 0.1667, 0.3333, 0.1773], ["N", 0.3333, 0.6667, 0.1773], ["N", 0.3333, 0.1667, 0.1773], ["N", 0.5, 0.5, 0.1773], ["N", 0.6667, 0.8333, 0.1773], ["N", 0.5, 0.0, 0.1773], ["N", 0.6667, 0.3333, 0.1773], ["N", 0.8333, 0.6667, 0.1773], ["N", 0.8333, 0.1667, 0.1773], ["Ga", 0.0, 0.5, 0.2184], ["Ga", 0.1667, 0.8333, 0.2184], ["Ga", 0.0, 0.0, 0.2184], ["Ga", 0.1667, 0.3333, 0.2184], ["Ga", 0.3333, 0.6667, 0.2184], ["Ga", 0.3333, 0.1667, 0.2184], ["Ga", 0.5, 0.5, 0.2184], ["Ga", 0.6667, 0.8333, 0.2184], ["Ga", 0.5, 0.0, 0.2184], ["Ga", 0.6667, 0.3333, 0.2184], ["Ga", 0.8333, 0.6667, 0.2184], ["Ga", 0.8333, 0.1667, 0.2184], ["N", 0.1667, 0.6667, 0.2319], ["N", 0.3333, 1.0, 0.2319], ["N", 0.1667, 0.1667, 0.2319], ["N", 0.3333, 0.5, 0.2319], ["N", 0.5, 0.8333, 0.2319], ["N", 0.5, 0.3333, 0.2319], ["N", 0.6667, 0.6667, 0.2319], ["N", 0.8333, 1.0, 0.2319], ["N", 0.6667, 0.1667, 0.2319], ["N", 0.8333, 0.5, 0.2319], ["N", 0.0, 0.8333, 0.2319], ["N", 1.0, 0.3333, 0.2319], ["H", 0.3333, 1.0, 0.2533], ["H", 0.1667, 0.1667, 0.2533], ["H", 0.3333, 0.5, 0.2533], ["H", 0.5, 0.8333, 0.2533], ["H", 0.6667, 0.6667, 0.2533], ["H", 0.6667, 0.1667, 0.2533], ["H", 0.8333, 0.5, 0.2533], ["H", 0.0, 0.8333, 0.2533], ["H", 1.0, 0.3333, 0.2533], ["O", 0.194, 0.8598, 0.9607], ["O", 0.0568, 0.1054, 0.833], ["Ti", 0.5651, 0.5564, 0.8208], ["Ba", 0.0163, 0.9145, 0.6516], ["O", 0.4083, 0.3768, 0.8049], ["O", 0.1093, 0.8509, 0.6933], ["Ti", 0.9411, 0.1256, 0.8058], ["Ti", 0.746, 0.3073, 0.7596], ["Ti", 0.7904, 0.0822, 0.8659], ["Ba", 0.4428, 0.4179, 0.7526], ["Ba", 0.0538, 0.6635, 0.9264], ["O", 0.9535, 0.4881, 0.8433], ["Ti", 0.3089, 0.6489, 0.7378], ["O", 0.0887, 0.2507, 0.7359], ["O", 0.1961, 0.4039, 0.8562], ["O", 0.8618, 0.8002, 0.9104], ["O", 0.3485, 0.6537, 0.9617], ["O", 0.1876, 0.2424, 0.904], ["O", 0.9964, 0.9944, 0.9601], ["O", 0.0443, 0.4399, 0.899], ["O", 0.4618, 0.6422, 0.8184], ["Ti", 0.8424, 0.6144, 0.7753], ["O", 0.4105, 0.9682, 0.9016], ["O", 0.6566, 0.2474, 0.7954], ["Ba", 0.2913, 0.7918, 0.6652], ["Ba", 0.6235, 0.5633, 0.8961], ["Ba", 0.9432, 0.8426, 0.8517], ["O", 0.6929, 0.8139, 0.9598], ["O", 0.1929, 0.5172, 0.7644], ["O", 0.2371, 0.0819, 0.7933], ["O", 0.1254, 0.2801, 0.7944], ["O", 0.3638, 0.1936, 0.63], ["O", 0.1907, 0.3482, 0.9623], ["Ti", 0.5195, 0.0716, 0.7076], ["Ti", 0.5813, 0.8214, 0.8394], ["Ba", 0.2055, 0.6, 0.817], ["O", 0.3908, 0.5775, 0.7159], ["O", 0.9146, 0.3744, 0.7374], ["O", 0.2985, 0.2236, 0.8526], ["Ti", 0.5005, 0.1677, 0.6473], ["Ti", 0.0818, 0.941, 0.775], ["Ba", 0.7654, 0.0965, 0.656], ["O", 0.6615, 0.6398, 0.6801], ["O", 0.7309, 0.1051, 0.9638], ["O", 0.701, 0.3002, 0.8505], ["O", 0.6689, 0.706, 0.8474], ["O", 0.2715, 0.6869, 0.877], ["O", 0.8138, 0.6622, 0.6297], ["Ti", 0.871, 0.3934, 0.876], ["Ti", 0.2239, 0.517, 0.8866], ["O", 0.5019, 0.019, 0.63], ["O", 0.3853, 0.2539, 0.7129], ["Ti", 0.1433, 0.2228, 0.8686], ["O", 0.9263, 0.687, 0.7397], ["O", 0.8813, 0.4844, 0.7898], ["O", 0.492, 0.4833, 0.9615], ["O", 0.9731, 0.1471, 0.6148], ["Ti", 0.814, 0.3331, 0.8189], ["Ti", 0.3464, 0.498, 0.9485], ["O", 0.6312, 0.9064, 0.8757], ["Ba", 0.8009, 0.4857, 0.696], ["O", 0.4465, 0.7873, 0.7558], ["O", 0.4695, 0.1475, 0.9728], ["O", 0.1113, 0.9882, 0.7376], ["Ti", 0.2439, 0.2264, 0.8133], ["Ti", 0.3415, 0.9052, 0.8676], ["Ba", 0.4391, 0.9964, 0.7858], ["O", 0.6852, 0.8342, 0.6299], ["O", 0.1854, 0.6827, 0.7172], ["O", 0.4256, 0.8456, 0.8347], ["Ti", 0.8542, 0.8234, 0.9466], ["Ti", 0.2616, 0.0771, 0.707], ["O", 0.1676, 0.5057, 0.6149], ["O", 0.6282, 0.1459, 0.7406], ["O", 0.4951, 0.5237, 0.6283], ["O", 0.3444, 0.9848, 0.7276], ["Ba", 0.317, 0.3901, 0.6705], ["O", 0.1696, 0.8328, 0.7687], ["O", 0.9451, 0.4451, 0.9601], ["O", 0.1506, 0.1281, 0.6836], ["O", 0.8838, 0.2451, 0.7845], ["O", 0.9406, 0.0029, 0.7817], ["O", 0.8497, 0.6697, 0.9621], ["O", 0.9478, 0.7732, 0.7959], ["O", 0.1687, 0.8724, 0.8728], ["Ba", 0.2693, 0.0673, 0.9254], ["O", 0.7827, 0.2022, 0.8929], ["O", 0.6606, 0.3128, 0.6301], ["O", 0.3717, 0.5442, 0.9111], ["O", 0.017, 0.2808, 0.6789], ["O", 0.1565, 0.8227, 0.6282], ["Ba", 0.6605, 0.8148, 0.723], ["O", 0.5065, 0.274, 0.897], ["Ti", 0.037, 0.3445, 0.7584], ["Ti", 0.0183, 0.1588, 0.7014], ["Ba", 0.5335, 0.8758, 0.929], ["O", 0.5453, 0.9372, 0.6946], ["O", 0.3717, 0.0568, 0.6774], ["Ba", 0.6869, 0.2967, 0.9381], ["O", 0.8217, 0.4904, 0.8973], ["O", 0.6704, 0.5935, 0.7879], ["O", 0.5657, 0.4398, 0.8488], ["O", 0.6277, 0.2187, 0.6815], ["O", 0.7404, 0.9741, 0.8261], ["O", 0.9393, 0.081, 0.8798], ["O", 0.6965, 0.4312, 0.7472], ["Ba", 0.9652, 0.207, 0.9326], ["Ti", 0.6596, 0.6633, 0.6435], ["O", 0.8557, 0.0023, 0.6949], ["Ti", 0.5036, 0.2546, 0.8602], ["Ti", 0.1194, 0.7984, 0.7294], ["O", 0.426, 0.0756, 0.8471], ["O", 0.8862, 0.2271, 0.838]]}, "structure_after_r2scan": {"lattice_angstrom": [[9.567, 5.524, 0.0], [-9.567, 5.524, 0.0], [0.0, 0.0, 47.565]], "sites_fractional": [["Ga", 0.0184, 0.5059, 0.5893], ["Ga", 0.1661, 0.8392, 0.5911], ["Ga", 0.9943, 0.0215, 0.5882], ["Ga", 0.1584, 0.3436, 0.5912], ["Ga", 0.3135, 0.6476, 0.5884], ["Ga", 0.3396, 0.1733, 0.5915], ["Ga", 0.4981, 0.4971, 0.589], ["Ga", 0.6613, 0.8284, 0.5893], ["Ga", 0.4978, 0.9987, 0.5907], ["Ga", 0.6726, 0.3328, 0.592], ["Ga", 0.8352, 0.6692, 0.591], ["Ga", 0.845, 0.1615, 0.5872], ["N", 0.1666, 0.677, 0.5743], ["N", 0.335, 0.0051, 0.577], ["N", 0.1739, 0.1783, 0.5778], ["N", 0.3339, 0.4953, 0.5749], ["N", 0.489, 0.8245, 0.5787], ["N", 0.5078, 0.3355, 0.5767], ["N", 0.6662, 0.664, 0.5762], ["N", 0.8196, 0.9888, 0.5729], ["N", 0.672, 0.1633, 0.5778], ["N", 0.8425, 0.5029, 0.5791], ["N", 0.9979, 0.8456, 0.5784], ["N", 0.996, 0.334, 0.5741], ["Ga", 0.1666, 0.6684, 0.5344], ["Ga", 0.3332, 0.0006, 0.536], ["Ga", 0.1691, 0.1694, 0.536], ["Ga", 0.3335, 0.499, 0.5347], ["Ga", 0.4983, 0.8322, 0.5362], ["Ga", 0.501, 0.3335, 0.5358], ["Ga", 0.6668, 0.6665, 0.5355], ["Ga", 0.8315, 0.9982, 0.5334], ["Ga", 0.6674, 0.1663, 0.5361], ["Ga", 0.8347, 0.5002, 0.5366], ["Ga", 0.9996, 0.835, 0.5365], ["Ga", 0.0001, 0.3338, 0.5341], ["N", 0.0, 0.5, 0.5218], ["N", 0.1667, 0.8333, 0.5218], ["N", 0.0, 0.0, 0.5218], ["N", 0.1667, 0.3333, 0.5218], ["N", 0.3333, 0.6667, 0.5218], ["N", 0.3333, 0.1667, 0.5218], ["N", 0.5, 0.5, 0.5218], ["N", 0.6667, 0.8333, 0.5218], ["N", 0.5, 0.0, 0.5218], ["N", 0.6667, 0.3333, 0.5218], ["N", 0.8333, 0.6667, 0.5218], ["N", 0.8333, 0.1667, 0.5218], ["Ga", 0.0, 0.5, 0.4807], ["Ga", 0.1667, 0.8333, 0.4807], ["Ga", 0.0, 0.0, 0.4807], ["Ga", 0.1667, 0.3333, 0.4807], ["Ga", 0.3333, 0.6667, 0.4807], ["Ga", 0.3333, 0.1667, 0.4807], ["Ga", 0.5, 0.5, 0.4807], ["Ga", 0.6667, 0.8333, 0.4807], ["Ga", 0.5, 0.0, 0.4807], ["Ga", 0.6667, 0.3333, 0.4807], ["Ga", 0.8333, 0.6667, 0.4807], ["Ga", 0.8333, 0.1667, 0.4807], ["N", 0.1667, 0.6667, 0.4672], ["N", 0.3333, 1.0, 0.4672], ["N", 0.1667, 0.1667, 0.4672], ["N", 0.3333, 0.5, 0.4672], ["N", 0.5, 0.8333, 0.4672], ["N", 0.5, 0.3333, 0.4672], ["N", 0.6667, 0.6667, 0.4672], ["N", 0.8333, 1.0, 0.4672], ["N", 0.6667, 0.1667, 0.4672], ["N", 0.8333, 0.5, 0.4672], ["N", 0.0, 0.8333, 0.4672], ["N", 1.0, 0.3333, 0.4672], ["Ga", 0.1667, 0.6667, 0.4261], ["Ga", 0.3333, 1.0, 0.4261], ["Ga", 0.1667, 0.1667, 0.4261], ["Ga", 0.3333, 0.5, 0.4261], ["Ga", 0.5, 0.8333, 0.4261], ["Ga", 0.5, 0.3333, 0.4261], ["Ga", 0.6667, 0.6667, 0.4261], ["Ga", 0.8333, 1.0, 0.4261], ["Ga", 0.6667, 0.1667, 0.4261], ["Ga", 0.8333, 0.5, 0.4261], ["Ga", 0.0, 0.8333, 0.4261], ["Ga", 1.0, 0.3333, 0.4261], ["N", 0.0, 0.5, 0.4126], ["N", 0.1667, 0.8333, 0.4126], ["N", 0.0, 0.0, 0.4126], ["N", 0.1667, 0.3333, 0.4126], ["N", 0.3333, 0.6667, 0.4126], ["N", 0.3333, 0.1667, 0.4126], ["N", 0.5, 0.5, 0.4126], ["N", 0.6667, 0.8333, 0.4126], ["N", 0.5, 0.0, 0.4126], ["N", 0.6667, 0.3333, 0.4126], ["N", 0.8333, 0.6667, 0.4126], ["N", 0.8333, 0.1667, 0.4126], ["Ga", 0.0, 0.5, 0.3715], ["Ga", 0.1667, 0.8333, 0.3715], ["Ga", 0.0, 0.0, 0.3715], ["Ga", 0.1667, 0.3333, 0.3715], ["Ga", 0.3333, 0.6667, 0.3715], ["Ga", 0.3333, 0.1667, 0.3715], ["Ga", 0.5, 0.5, 0.3715], ["Ga", 0.6667, 0.8333, 0.3715], ["Ga", 0.5, 0.0, 0.3715], ["Ga", 0.6667, 0.3333, 0.3715], ["Ga", 0.8333, 0.6667, 0.3715], ["Ga", 0.8333, 0.1667, 0.3715], ["N", 0.1667, 0.6667, 0.358], ["N", 0.3333, 1.0, 0.358], ["N", 0.1667, 0.1667, 0.358], ["N", 0.3333, 0.5, 0.358], ["N", 0.5, 0.8333, 0.358], ["N", 0.5, 0.3333, 0.358], ["N", 0.6667, 0.6667, 0.358], ["N", 0.8333, 1.0, 0.358], ["N", 0.6667, 0.1667, 0.358], ["N", 0.8333, 0.5, 0.358], ["N", 0.0, 0.8333, 0.358], ["N", 1.0, 0.3333, 0.358], ["H", 0.3333, 1.0, 0.3366], ["H", 0.1667, 0.1667, 0.3366], ["H", 0.3333, 0.5, 0.3366], ["H", 0.5, 0.8333, 0.3366], ["H", 0.6667, 0.6667, 0.3366], ["H", 0.6667, 0.1667, 0.3366], ["H", 0.8333, 0.5, 0.3366], ["H", 0.0, 0.8333, 0.3366], ["H", 1.0, 0.3333, 0.3366], ["Ga", 0.9949, 0.4883, 0.9967], ["Ga", 0.167, 0.8314, 0.9981], ["Ga", 0.0041, 0.9987, 0.9992], ["Ga", 0.1686, 0.3315, 0.001], ["Ga", 0.3332, 0.6701, 0.9999], ["Ga", 0.3484, 0.1599, 0.0011], ["Ga", 0.5028, 0.502, 0.0008], ["Ga", 0.6704, 0.8351, 0.9967], ["Ga", 0.5001, 0.0202, 0.9986], ["Ga", 0.6647, 0.3341, 0.0098], ["Ga", 0.8355, 0.6661, 0.0008], ["Ga", 0.8179, 0.1561, 0.9988], ["N", 0.161, 0.6588, 0.0121], ["N", 0.3286, 0.9901, 0.0161], ["N", 0.1761, 0.1649, 0.0117], ["N", 0.3353, 0.5026, 0.0138], ["N", 0.5043, 0.8439, 0.0099], ["N", 0.4987, 0.3366, 0.0154], ["N", 0.6675, 0.6686, 0.0132], ["N", 0.8353, 0.9982, 0.0126], ["N", 0.6653, 0.1688, 0.0164], ["N", 0.8351, 0.5001, 0.0141], ["N", 0.0013, 0.8327, 0.0137], ["N", 0.995, 0.3221, 0.0124], ["Ga", 0.1657, 0.666, 0.0534], ["Ga", 0.3323, 0.9977, 0.0555], ["Ga", 0.1675, 0.1657, 0.0538], ["Ga", 0.3334, 0.5007, 0.0546], ["Ga", 0.5013, 0.8356, 0.0529], ["Ga", 0.4975, 0.3339, 0.0563], ["Ga", 0.6671, 0.6679, 0.0541], ["Ga", 0.8336, 0.9994, 0.0536], ["Ga", 0.6665, 0.1643, 0.0565], ["Ga", 0.8368, 0.5029, 0.0554], ["Ga", 0.0014, 0.8341, 0.0542], ["Ga", 0.9987, 0.3319, 0.0536], ["N", 0.0, 0.5, 0.0681], ["N", 0.1667, 0.8333, 0.0681], ["N", 0.0, 0.0, 0.0681], ["N", 0.1667, 0.3333, 0.0681], ["N", 0.3333, 0.6667, 0.0681], ["N", 0.3333, 0.1667, 0.0681], ["N", 0.5, 0.5, 0.0681], ["N", 0.6667, 0.8333, 0.0681], ["N", 0.5, 0.0, 0.0681], ["N", 0.6667, 0.3333, 0.0681], ["N", 0.8333, 0.6667, 0.0681], ["N", 0.8333, 0.1667, 0.0681], ["Ga", 0.0, 0.5, 0.1092], ["Ga", 0.1667, 0.8333, 0.1092], ["Ga", 0.0, 0.0, 0.1092], ["Ga", 0.1667, 0.3333, 0.1092], ["Ga", 0.3333, 0.6667, 0.1092], ["Ga", 0.3333, 0.1667, 0.1092], ["Ga", 0.5, 0.5, 0.1092], ["Ga", 0.6667, 0.8333, 0.1092], ["Ga", 0.5, 0.0, 0.1092], ["Ga", 0.6667, 0.3333, 0.1092], ["Ga", 0.8333, 0.6667, 0.1092], ["Ga", 0.8333, 0.1667, 0.1092], ["N", 0.1667, 0.6667, 0.1227], ["N", 0.3333, 1.0, 0.1227], ["N", 0.1667, 0.1667, 0.1227], ["N", 0.3333, 0.5, 0.1227], ["N", 0.5, 0.8333, 0.1227], ["N", 0.5, 0.3333, 0.1227], ["N", 0.6667, 0.6667, 0.1227], ["N", 0.8333, 1.0, 0.1227], ["N", 0.6667, 0.1667, 0.1227], ["N", 0.8333, 0.5, 0.1227], ["N", 0.0, 0.8333, 0.1227], ["N", 1.0, 0.3333, 0.1227], ["Ga", 0.1667, 0.6667, 0.1638], ["Ga", 0.3333, 1.0, 0.1638], ["Ga", 0.1667, 0.1667, 0.1638], ["Ga", 0.3333, 0.5, 0.1638], ["Ga", 0.5, 0.8333, 0.1638], ["Ga", 0.5, 0.3333, 0.1638], ["Ga", 0.6667, 0.6667, 0.1638], ["Ga", 0.8333, 1.0, 0.1638], ["Ga", 0.6667, 0.1667, 0.1638], ["Ga", 0.8333, 0.5, 0.1638], ["Ga", 0.0, 0.8333, 0.1638], ["Ga", 1.0, 0.3333, 0.1638], ["N", 0.0, 0.5, 0.1773], ["N", 0.1667, 0.8333, 0.1773], ["N", 0.0, 0.0, 0.1773], ["N", 0.1667, 0.3333, 0.1773], ["N", 0.3333, 0.6667, 0.1773], ["N", 0.3333, 0.1667, 0.1773], ["N", 0.5, 0.5, 0.1773], ["N", 0.6667, 0.8333, 0.1773], ["N", 0.5, 0.0, 0.1773], ["N", 0.6667, 0.3333, 0.1773], ["N", 0.8333, 0.6667, 0.1773], ["N", 0.8333, 0.1667, 0.1773], ["Ga", 0.0, 0.5, 0.2184], ["Ga", 0.1667, 0.8333, 0.2184], ["Ga", 0.0, 0.0, 0.2184], ["Ga", 0.1667, 0.3333, 0.2184], ["Ga", 0.3333, 0.6667, 0.2184], ["Ga", 0.3333, 0.1667, 0.2184], ["Ga", 0.5, 0.5, 0.2184], ["Ga", 0.6667, 0.8333, 0.2184], ["Ga", 0.5, 0.0, 0.2184], ["Ga", 0.6667, 0.3333, 0.2184], ["Ga", 0.8333, 0.6667, 0.2184], ["Ga", 0.8333, 0.1667, 0.2184], ["N", 0.1667, 0.6667, 0.2319], ["N", 0.3333, 1.0, 0.2319], ["N", 0.1667, 0.1667, 0.2319], ["N", 0.3333, 0.5, 0.2319], ["N", 0.5, 0.8333, 0.2319], ["N", 0.5, 0.3333, 0.2319], ["N", 0.6667, 0.6667, 0.2319], ["N", 0.8333, 1.0, 0.2319], ["N", 0.6667, 0.1667, 0.2319], ["N", 0.8333, 0.5, 0.2319], ["N", 0.0, 0.8333, 0.2319], ["N", 1.0, 0.3333, 0.2319], ["H", 0.3333, 1.0, 0.2533], ["H", 0.1667, 0.1667, 0.2533], ["H", 0.3333, 0.5, 0.2533], ["H", 0.5, 0.8333, 0.2533], ["H", 0.6667, 0.6667, 0.2533], ["H", 0.6667, 0.1667, 0.2533], ["H", 0.8333, 0.5, 0.2533], ["H", 0.0, 0.8333, 0.2533], ["H", 1.0, 0.3333, 0.2533], ["O", 0.1921, 0.8533, 0.961], ["O", 0.0353, 0.0782, 0.8331], ["Ti", 0.5504, 0.5325, 0.8216], ["Ba", 0.0054, 0.9006, 0.6538], ["O", 0.3851, 0.3636, 0.8056], ["O", 0.1105, 0.8363, 0.6929], ["Ti", 0.9116, 0.0891, 0.8065], ["Ti", 0.7394, 0.279, 0.7614], ["Ti", 0.78, 0.0648, 0.8685], ["Ba", 0.4531, 0.3933, 0.754], ["Ba", 0.0623, 0.6587, 0.9252], ["O", 0.937, 0.469, 0.8437], ["Ti", 0.2991, 0.6221, 0.7393], ["O", 0.0924, 0.2345, 0.7375], ["O", 0.182, 0.3732, 0.8541], ["O", 0.8737, 0.7909, 0.9101], ["O", 0.3487, 0.6546, 0.9613], ["O", 0.1832, 0.244, 0.9035], ["O", 0.9972, 0.9895, 0.9599], ["O", 0.0406, 0.4248, 0.898], ["O", 0.4615, 0.633, 0.8173], ["Ti", 0.8351, 0.584, 0.774], ["O", 0.3199, 0.8935, 0.9011], ["O", 0.6426, 0.2347, 0.7966], ["Ba", 0.2897, 0.7836, 0.6645], ["Ba", 0.6207, 0.5534, 0.8965], ["Ba", 0.9341, 0.8121, 0.8474], ["O", 0.6917, 0.8163, 0.9578], ["O", 0.1804, 0.4945, 0.7661], ["O", 0.2238, 0.0744, 0.7912], ["O", 0.1, 0.2568, 0.7962], ["O", 0.367, 0.192, 0.6302], ["O", 0.1907, 0.3461, 0.9622], ["Ti", 0.5108, 0.0602, 0.7075], ["Ti", 0.5756, 0.8003, 0.8396], ["Ba", 0.1891, 0.5945, 0.8172], ["O", 0.3905, 0.5531, 0.7197], ["O", 0.9063, 0.3332, 0.7402], ["O", 0.2763, 0.1864, 0.8527], ["Ti", 0.5012, 0.1622, 0.6475], ["Ti", 0.0704, 0.9239, 0.7736], ["Ba", 0.7561, 0.0794, 0.6564], ["O", 0.6358, 0.6502, 0.6788], ["O", 0.727, 0.1054, 0.9645], ["O", 0.6867, 0.2873, 0.8522], ["O", 0.6599, 0.6838, 0.8484], ["O", 0.2745, 0.6531, 0.8728], ["O", 0.808, 0.6631, 0.6296], ["Ti", 0.8623, 0.3749, 0.8766], ["Ti", 0.2184, 0.4858, 0.8852], ["O", 0.4986, 0.0118, 0.6299], ["O", 0.3812, 0.2347, 0.7132], ["Ti", 0.1275, 0.1968, 0.8686], ["O", 0.9326, 0.6592, 0.7388], ["O", 0.8812, 0.4642, 0.7905], ["O", 0.4932, 0.483, 0.9616], ["O", 0.9622, 0.1366, 0.616], ["Ti", 0.8005, 0.3132, 0.8202], ["Ti", 0.3469, 0.4975, 0.9486], ["O", 0.6184, 0.8885, 0.8766], ["Ba", 0.8637, 0.4464, 0.6985], ["O", 0.4304, 0.7687, 0.7564], ["O", 0.4632, 0.1414, 0.972], ["O", 0.0983, 0.9663, 0.7364], ["Ti", 0.2243, 0.2077, 0.8138], ["Ti", 0.3251, 0.8699, 0.8626], ["Ba", 0.4242, 0.9791, 0.7858], ["O", 0.6755, 0.8325, 0.6285], ["O", 0.1819, 0.6598, 0.7167], ["O", 0.4307, 0.8368, 0.8329], ["Ti", 0.8541, 0.8191, 0.9456], ["Ti", 0.2512, 0.0605, 0.7066], ["O", 0.1682, 0.5065, 0.6148], ["O", 0.6145, 0.1242, 0.7416], ["O", 0.4877, 0.5182, 0.6277], ["O", 0.3342, 0.9679, 0.7271], ["Ba", 0.341, 0.3885, 0.6738], ["O", 0.1654, 0.8224, 0.7687], ["O", 0.951, 0.446, 0.9602], ["O", 0.1444, 0.126, 0.6842], ["O", 0.859, 0.2135, 0.7871], ["O", 0.9222, 0.983, 0.7802], ["O", 0.8463, 0.6664, 0.9622], ["O", 0.9327, 0.754, 0.7923], ["O", 0.1588, 0.8035, 0.848], ["Ba", 0.2674, 0.0672, 0.9281], ["O", 0.768, 0.1831, 0.8955], ["O", 0.6618, 0.3042, 0.63], ["O", 0.3701, 0.533, 0.9112], ["O", 0.9939, 0.2811, 0.6823], ["O", 0.1493, 0.8151, 0.6283], ["Ba", 0.6508, 0.8068, 0.7242], ["O", 0.4983, 0.2522, 0.8993], ["Ti", 0.0357, 0.3147, 0.7626], ["Ti", 0.0129, 0.158, 0.7023], ["Ba", 0.5169, 0.8791, 0.9275], ["O", 0.5375, 0.9265, 0.6944], ["O", 0.3674, 0.0481, 0.6769], ["Ba", 0.692, 0.3032, 0.9401], ["O", 0.8197, 0.4779, 0.8981], ["O", 0.6632, 0.5564, 0.7905], ["O", 0.5343, 0.415, 0.8512], ["O", 0.6253, 0.207, 0.6817], ["O", 0.7375, 0.952, 0.8267], ["O", 0.9296, 0.0638, 0.8823], ["O", 0.7066, 0.4146, 0.7475], ["Ba", 0.9619, 0.2003, 0.9332], ["Ti", 0.6502, 0.6632, 0.6425], ["O", 0.8548, 0.997, 0.6961], ["Ti", 0.4927, 0.2351, 0.8622], ["Ti", 0.1204, 0.782, 0.7293], ["O", 0.4198, 0.0557, 0.8503], ["O", 0.8656, 0.2074, 0.8416]]}, "definitions": "The barrier for holes is the channel's valence edge less the insulator's, and that for electrons is the insulator's conduction edge less the channel's. By our own rule, the glass's valence edge passes over one filled level for every 20 anions, which in oxides usually puts it 0.2 to 0.7 eV under the highest, and with nitrogen can put it further. Its conduction edge passes over up to as many empty levels that are spread over fewer than ten atoms.", "run_times": ["r²SCAN and HSE06 on the channel's crystal (4 atoms): 11 s on 16 vCPUs (Intel Xeon).", "melt, quench and vibrations of the glass with PET-MAD, 6 runs (99 atoms): 2,505 to 2,643 s each on 4 vCPUs (AMD EPYC).", "r²SCAN relaxation of the glass in the DFT code, 6 runs (99 atoms): 275 to 1,051 s each on 16 vCPUs (Intel Xeon).", "levels of the glass in the DFT code, once with HSE06 and twice with dielectric-dependent PBE0, 6 runs (99 atoms): 404 to 877 s each on 16 vCPUs (Intel Xeon).", "melt and quench of the insulator on the channel with PET-MAD, 10 runs (281 atoms): 1,150 to 4,694 s each on 16 vCPUs (AMD EPYC).", "r²SCAN relaxation of the stack in the DFT code, 10 runs (371 atoms): 563 to 2,045 s each on 16 vCPUs (Intel Xeon)."]}